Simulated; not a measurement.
{"formula": "LaYIrGa", "space_group": "Amm2", "property": "Mössbauer parameters", "of": {"nucleus": "193Ir"}, "method": {"name": "r²SCAN", "program": "dft", "known_error": "These runs use's own PAW data, which differ from the ground state's."}, "notes": ["Spin–orbit coupling is left out, which can move the gradients at and beside Ir. In our tests it moved some heavy elements' by next to nothing, and Bi's in Bi₂Se₃ by over half."], "structure": {"cell": {"a": 4.387, "b": 4.295, "c": 10.291}, "sites": [["La", "2a", 0, 0, 0], ["Y", "2b", 0.5, 0, 0.2877], ["Ir", "2a", 0, 0, 0.7269], ["Ga", "2b", 0.5, 0, 0.5905]], "relaxed_in": "r²SCAN", "starting_structure": "a calculated one from the Alexandria database"}, "values": {"sites": {"Ir": {"isomer_shift_mm_per_s": 1.57, "quadrupole_splitting_mm_per_s": -5.61, "Vzz_1e21_V_per_m2": -35.0, "asymmetry": 0.49, "Vzz_axis": "along a"}}}, "ground_state": {"method": "r²SCAN", "program": "dft", "energy_above_hull_meV_per_atom": 76, "magnetic_order": "none"}, "notes_on_the_results": {"notes": ["The parameters are for atoms at rest. Velocities are for the γ ray of 73 keV. The splitting has the sign of eQVzz, for the ground level's tabulated quadrupole moment Q of +751 mb (Stone, IAEA, INDC(NDS)-0833, 2021).", "By Löwdin's projections in the DFT code, Ir's d orbitals hold 8.12 electrons, and dxy + dx²−y² − (dxz + dyz)/2 − dz² is +0.06, with z along the axis of Vzz. These counts move charge from anions to cations, so they compare only between sites with like neighbours, and to about 0.03 electron. A positive imbalance makes Vzz more positive, but uneven p orbitals, which aren't counted, often outweigh it.", "The isomer shift is against Ir metal, from the density at the nucleus by a straight line that is fitted to the measured shifts of 7 sites. So few sites make the known error itself unsure, and five of them are complex ions, which we calculated in salts of our own choice."]}, "run_times": {"this_property": ["r²SCAN single point with electric field gradients (4 atoms, 10,880 k-points): 3.5 min on 4 vCPUs (Intel Xeon).", "r²SCAN single point with electric field gradients on a coarser k-mesh as a check (4 atoms, 4,200 k-points): 2.0 min on 4 vCPUs (Intel Xeon).", "r²SCAN single point (4 atoms, 2,304 k-points): 49 s on 4 vCPUs (AMD EPYC).", "Together these used 25 vCPU-minutes."]}}